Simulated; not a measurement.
{"formula": "CrFe14Ge", "space_group": "Cmmm", "property": "electric field gradients and quadrupole couplings", "method": {"name": "r²SCAN", "program": "dft", "known_error": "In our tests on 74 crystals, none a known magnet or with a U, 83 quadrupole couplings lay typically 10% from the measured ones, but small ones can be far off, and in four salts with nearly degenerate d orbitals Fe's Mössbauer splittings were mostly 1.6 to 3 times too large."}, "notes": ["The gradients are for atoms at rest. Vzz is the tensor's principal value of largest size. A coupling is the size of eQVzz/h, for the isotope's tabulated quadrupole moment Q (Stone, IAEA, INDC(NDS)-0833, 2021). A site's number counts its element's sites in the structure's order.", "The gradients are those of the magnetic state, whose order, uneven filling of the orbitals or slight distortion can give a site a gradient or an asymmetry that the structure's symmetry forbids. Where it makes a site's atoms differ, the largest is given. An NQR line leaves out the hyperfine field of that order, which would split it.", "The remaining notes are on the crystal's structure and ground state.", "r²SCAN puts the magnetic metals Cr, Fe and Co too low in energy beside many of their compounds, so one that has been made can seem unstable, most of all where that element is among its competing phases.", "r²SCAN can give a metal moments that are too large, or that the real one lacks, and can choose the wrong order."], "caution": "Some of these results are doubtful; see the notes after them.", "values": {"sites": {"Cr": {"Vzz_1e21_V_per_m2": -1.27, "asymmetry": 0.22, "Vzz_axis": "along c", "isotope": "53Cr", "quadrupole_coupling_size_MHz": 4.59, "highest_NQR_line_MHz": 2.32}, "Fe1": {"Vzz_1e21_V_per_m2": 0.28, "asymmetry": 0.22}, "Fe2": {"Vzz_1e21_V_per_m2": -0.57, "asymmetry": 0.34}, "Fe3": {"Vzz_1e21_V_per_m2": -5.61, "asymmetry": 0.94}, "Fe4": {"Vzz_1e21_V_per_m2": 1.22, "asymmetry": 0.7}, "Fe5": {"Vzz_1e21_V_per_m2": 2.16, "asymmetry": 1.0}, "Fe6": {"Vzz_1e21_V_per_m2": -2.53, "asymmetry": 0.95}, "Ge": {"Vzz_1e21_V_per_m2": 1.25, "asymmetry": 0.46, "isotope": "73Ge", "quadrupole_coupling_size_MHz": 5.92, "highest_NQR_line_MHz": 0.97}}}, "structure": {"cell": {"a": 5.911, "b": 8.036, "c": 8.037}, "sites": [["Cr", "2a", 0, 0, 0], ["Fe", "2c", 0.5, 0, 0.5], ["Fe", "2d", 0, 0, 0.5], ["Fe", "4e", 0.25, 0.25, 0], ["Fe", "4f", 0.25, 0.25, 0.5], ["Fe", "8n", 0, 0.2524, 0.248], ["Fe", "8o", 0.2479, 0, 0.2553], ["Ge", "2b", 0.5, 0, 0]], "relaxed_in": "r²SCAN", "starting_structure": "a calculated one from the Alexandria database"}, "ground_state": {"method": "r²SCAN", "program": "dft", "energy_above_hull_meV_per_atom": 41, "magnetic_order": "ferrimagnetic"}, "notes_on_the_results": {"notes": ["By Löwdin's projections, Cr's d orbitals hold 5.00 electrons, and dxy + dx²−y² − (dxz + dyz)/2 − dz² is −0.04, with z along the axis of Vzz. These counts move charge from anions to cations, so they compare only between sites with like neighbours, and to about 0.03 electron. A positive imbalance makes Vzz more positive, but uneven p orbitals, which aren't counted, often outweigh it.", "At Fe1, Fe2, Fe3, Fe4, Fe5, Fe6 and Ge, a coarser mesh of k-points may change the gradient by up to a quarter, or by 0.04 × 10²¹ V/m² where it is small.", "Where the asymmetry is near 1, Vzz's sign and axis say little."]}, "run_times": {"this_property": ["r²SCAN single point with electric field gradients, 2 runs (16 atoms, spin-polarised): 58 s (500 k-points) and 2.0 min (960 k-points) on 16 vCPUs (AMD EPYC).", "r²SCAN single point (16 atoms, 1,152 k-points, spin-polarised): 2.5 min on 16 vCPUs (AMD EPYC).", "Together these used 87 vCPU-minutes."]}}